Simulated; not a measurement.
{"reaction": "GaH2(OtBu) → GaH + tBuOH", "what": "Reductive elimination of H–OtBu from (tert-butoxo)dihydridogallium, in the gas", "ligands": {"OtBu": "tert-butoxo"}, "about": "Each species is calculated as one uncharged molecule in vacuum, in its lowest form found, whatever its form in a real solid, liquid or vapour. Molecules are chosen to fill series, and some have never been made.", "series": ["Reductive elimination of H–OtBu from MH2(OtBu), in the gas", "Reductive elimination of H–X from GaH2X, in the gas"], "method": {"program": "The DFT code, in Gaussian basis sets, with all electrons and scalar relativity (X2C).", "structures": "Shapes, conformers and spins were searched with the learned potential OrbMol-v2. The lowest few of each spin were then relaxed in PBE0-D3(BJ), which also gave the harmonic vibrations. That used x2c-TZVPPall on C and H, and the energies' basis on other atoms.", "energies": "Single points on those structures, each with a search for lower electronic states, in x2c-TZVPPall (quadruple zeta from K on) with added diffuse functions, and with no counterpoise correction. Open shells are unrestricted, and so is a singlet where that lowers it. Each species has the spin that is lowest in ωB97M-V, which is the main method. ωB97M(2) is a double hybrid.", "CCSD(T)": "On restricted Hartree–Fock orbitals, in x2c-TZVPPall, plus MP2's change on going to x2c-QZVPPall with added diffuse functions. Hf to Hg instead have cc-pwCVTZ-PP and cc-pwCVQZ-PP, with core potentials. The valence is correlated, with any shells just under it, and the rest is frozen. It isn't extrapolated to a complete basis.", "thermal_terms": "An ideal gas at 1 bar, of rigid rotors with PBE0-D3(BJ)'s unscaled harmonic vibrations. The entropy of modes under about 100 cm⁻¹ is damped by Grimme's formula. Only one conformer counts, so entropies and free energies of floppy molecules are rough. All the methods share these terms, and the spin–orbit shift.", "charges_and_bond_orders": "Intrinsic charges and spin populations come from the DFT code's own form of intrinsic atomic orbitals, and bond orders are Wiberg–Mayer indices in similar orbitals.", "spin_orbit_coupling": "Only degenerate radicals' first-order lowering is counted, from their PBE0 orbitals, or for a free atom from the DFT code's built-in PBE atom."}, "check_against_measurements": "This reaction counts as unchecked, as the check had too few cases like it. On 16 measured enthalpies of reductive elimination (of H2, CH4, SiH4 or a halogen, mostly from groups 13 and 14), ωB97M-V is off by a mean of 11 kJ/mol (3.7%), and passes the marks that were set beforehand.", "check_of_the_search": "Of 139 random reactions that were searched again, with 2.5 times the effort and other random starts, 0 of 263 species and 2 of 32 saddles came out over 4 kJ/mol lower. The largest fall in a barrier was 41 kJ/mol (13%). The reaction enthalpies moved by a mean of 0.1 kJ/mol (0.04%). That leaves out 1 whose repeat hadn't ended.", "products_less_reactants": {"enthalpy_at_298_K_kJ_per_mol": {"ωB97M-V": 119.5, "PBE0-D3(BJ)": 124.7, "r²SCAN-D4": 144.1, "ωB97M(2)": 130.9, "CCSD(T)": 123.7}, "agreement": "The 5 values agree on its sign. They span 25 kJ/mol, or 21% of ωB97M-V's.", "its_parts_kJ_per_mol": {"ωB97M-V electronic energy": 116.3, "spin–orbit shift": 0.0, "PBE0-D3(BJ) zero-point energy": 0.2, "heating to 298 K": 2.9}, "PBE0-D3(BJ)_entropy_at_298_K_J_per_mol_K": 144, "ωB97M-V_Gibbs_energy_at_1_bar_kJ_per_mol": {"298 K": 76, "500 K": 47, "700 K": 17}, "D3(BJ)_dispersion's_part_of_PBE0's_value_kJ_per_mol": 7.6}, "barrier": {"path": "One step, in the reactant's spin, in which a hydrogen moves from the centre to the ligand, which leaves. No other mechanism was searched, and one may be faster.", "search": "It's the lowest found in 24 tries with the learned potential OrbMol-v2, refined in PBE0-D3(BJ). Only the potential's own saddle, which lies close by, was followed downhill to both sides.", "check_against_measurements": "This reaction counts as unchecked, as the check had too few cases like it. A check on 9 measured activation energies (of β-hydride elimination from alkyls of B, Al and Ga, and of the decay of SiH4, Si2H6 and GeH4) missed its marks, as only 5 gave a saddle in PBE0. With ωB97M-V added for such saddles, 9 of the same cases give one, and ωB97M-V is off by a mean of 10 kJ/mol (6.3%), and most on Si2H6, whose saddle lies under its products. Its changes between like molecules are 83% off, and too few are clear for a verdict.", "from_the_separate_reactants_to_the_saddle_without_tunnelling": {"enthalpy_at_298_K_kJ_per_mol": {"ωB97M-V": 231.7, "PBE0-D3(BJ)": 219.7, "r²SCAN-D4": 213.1, "ωB97M(2)": 234.7, "CCSD(T)": 229.0}, "agreement": "The 5 values agree on its sign. They span 22 kJ/mol, or 9% of ωB97M-V's.", "its_parts_kJ_per_mol": {"ωB97M-V electronic energy": 240.0, "spin–orbit shift": 0.0, "PBE0-D3(BJ) zero-point energy": -8.7, "heating to 298 K": 0.4}, "PBE0-D3(BJ)_entropy_at_298_K_J_per_mol_K": 11, "ωB97M-V_Gibbs_energy_at_1_bar_kJ_per_mol": {"298 K": 229, "500 K": 227, "700 K": 227}, "D3(BJ)_dispersion's_part_of_PBE0's_value_kJ_per_mol": -0.1}, "saddle_in_PBE0-D3(BJ)": {"imaginary_wavenumber_cm⁻¹": 1458, "breaking": [{"bond": "Ga–H", "length_Å": 1.643, "order": 0.67}, {"bond": "Ga–O", "length_Å": 1.974, "order": 0.72}], "forming": [{"bond": "O–H", "length_Å": 1.393, "order": 0.28}], "moving_hydrogen's_intrinsic_charge_e": 0.16, "centre's_intrinsic_charge_e": 0.38, "atoms_Å": "Ga 0.000 0.000 0.000; H 0.561 1.479 0.046; H 0.162 -1.624 -0.190; C 2.634 -2.637 -2.217; C 2.456 -1.371 -1.397; C 2.945 -0.151 -2.159; C 3.178 -1.491 -0.061; O 1.053 -1.193 -1.169; H 3.688 -2.812 -2.443; H 2.250 -3.500 -1.671; H 2.086 -2.555 -3.157; H 2.436 -0.076 -3.120; H 4.021 -0.210 -2.338; H 2.746 0.760 -1.590; H 4.249 -1.647 -0.206; H 3.050 -0.578 0.527; H 2.785 -2.333 0.512"}}, "rates": {"method": "Transition-state theory for this one path, with no tunnelling or recrossing. It's capped where the step or its reverse would outrun the collisions of hard spheres 5 Å across. It's the forward rate alone, in the high-pressure limit, so a small molecule at a reactor's pressure can be far slower, and a surface far faster. The rates aren't checked against measurements, and an error of 10 kJ/mol changes one 8-fold at 300 °C. The methods share their entropies, whose error can be tenfold too, and isn't in the spread.", "200 °C": {"log10_of_the_rate_per_s": {"ωB97M-V": -12.1, "PBE0-D3(BJ)": -10.8, "r²SCAN-D4": -10.1, "ωB97M(2)": -12.4, "CCSD(T)": -11.8}, "spread_across_methods_in_powers_of_ten": 2.4, "in_ωB97M-V": {"set_by": "the saddle", "ΔH_kJ_per_mol": 231, "log10_of_the_prefactor_of_exp(−ΔH/RT)_per_s": 13.4}}, "300 °C": {"log10_of_the_rate_per_s": {"ωB97M-V": -7.6, "PBE0-D3(BJ)": -6.5, "r²SCAN-D4": -5.9, "ωB97M(2)": -7.9, "CCSD(T)": -7.4}, "spread_across_methods_in_powers_of_ten": 2.0, "in_ωB97M-V": {"set_by": "the saddle", "ΔH_kJ_per_mol": 231, "log10_of_the_prefactor_of_exp(−ΔH/RT)_per_s": 13.4}}, "400 °C": {"log10_of_the_rate_per_s": {"ωB97M-V": -4.4, "PBE0-D3(BJ)": -3.5, "r²SCAN-D4": -3.0, "ωB97M(2)": -4.7, "CCSD(T)": -4.2}, "spread_across_methods_in_powers_of_ten": 1.7, "in_ωB97M-V": {"set_by": "the saddle", "ΔH_kJ_per_mol": 230, "log10_of_the_prefactor_of_exp(−ΔH/RT)_per_s": 13.4}}}, "species": [{"species": "GaH2(OtBu)", "name": "(tert-butoxo)dihydridogallium", "formula": "C4H11GaO", "spin": "singlet", "starts_relaxed": {"by the learned potential": 32, "by DFT, until clearly higher": 2}, "in_PBE0-D3(BJ)": {"bonds_to_the_centre": [{"ligand": "H", "count": 2, "distances_Å": {"Ga–H": 1.541}, "bond_order": 0.94, "relaxed_force_constant_N_per_m": 240, "ligand's_intrinsic_charge_e": -0.14}, {"ligand": "OtBu", "count": 1, "distances_Å": {"Ga–O": 1.776}, "bond_order": 0.91, "relaxed_force_constant_N_per_m": 367, "ligand's_intrinsic_charge_e": -0.4}], "angles_degrees": {"H–Ga–H": [128], "H–Ga–O": [112, 120]}, "centre's_charge_e": {"intrinsic": 0.72, "Bader": 1.39}, "dipole_moment_D": 1.12, "highest_filled_level_eV": -7.75, "orbital_gap_eV": 6.57, "zero_point_energy_kJ_per_mol": 365.4, "entropy_at_298_K_J_per_mol_K": 379, "strongest_harmonic_infrared_bands_[cm⁻¹,km/mol]": [[733, 181], [1008, 123], [1225, 122], [1995, 127], [2035, 142]], "atoms_Å": "Ga 0.000 0.000 0.000; H -1.108 0.120 1.065; H -0.151 -0.101 -1.538; C 2.925 -1.421 -0.736; C 2.859 -0.110 0.039; C 3.020 1.074 -0.905; C 3.940 -0.079 1.109; O 1.620 -0.016 0.729; H 3.893 -1.541 -1.226; H 2.775 -2.264 -0.059; H 2.152 -1.452 -1.509; H 2.248 1.059 -1.679; H 3.992 1.053 -1.403; H 2.939 2.010 -0.349; H 4.935 -0.148 0.664; H 3.875 0.849 1.679; H 3.808 -0.914 1.799"}}, {"species": "GaH", "name": "gallium monohydride", "formula": "HGa", "spin": "singlet", "spins_tried": ["singlet", "triplet"], "starts_relaxed": {"by the learned potential": 14, "by DFT, until clearly higher": 2}, "in_PBE0-D3(BJ)": {"bonds_to_the_centre": [{"ligand": "H", "count": 1, "distances_Å": {"Ga–H": 1.674}, "bond_order": 0.96, "relaxed_force_constant_N_per_m": 145, "ligand's_intrinsic_charge_e": -0.2}], "centre's_charge_e": {"intrinsic": 0.2, "Bader": 0.51}, "dipole_moment_D": 0.47, "highest_filled_level_eV": -5.97, "orbital_gap_eV": 4.27, "zero_point_energy_kJ_per_mol": 9.4, "entropy_at_298_K_J_per_mol_K": 200, "strongest_harmonic_infrared_bands_[cm⁻¹,km/mol]": [[1572, 852]], "atoms_Å": "Ga 0.000 0.000 0.000; H -1.279 0.527 0.943"}}, {"species": "tBuOH", "name": "tert-butanol", "formula": "C4H10O", "smiles": "CC(C)(C)O", "spin": "singlet"}], "run_times": ["search over shapes, conformers and spins, with the learned potential OrbMol-v2, 3 runs (2 to 17 atoms): 13 to 127 s each on 4 vCPUs (AMD EPYC).", "PBE0-D3(BJ) relaxations and vibrations, in the DFT code (17 atoms): 117 s on 8 vCPUs (AMD EPYC).", "single points in four functionals, with PBE0's charges and bond orders, in the DFT code, 2 runs (17 atoms): 79 to 85 s each on 8 vCPUs (AMD EPYC).", "PBE0-D3(BJ) relaxations and vibrations, in the DFT code, 2 runs (2 to 15 atoms): 22 to 30 s each on 4 vCPUs (AMD EPYC).", "single points in four functionals, with PBE0's charges and bond orders, in the DFT code, 2 runs (2 to 15 atoms): 22 to 38 s each on 4 vCPUs (AMD EPYC).", "CCSD(T) in a triple-zeta basis, and MP2 in a quadruple-zeta one, in the DFT code, 3 runs (15 to 17 atoms): 28 to 178 s each on 16 vCPUs (AMD EPYC).", "CCSD(T) in a triple-zeta basis, and MP2 in a quadruple-zeta one, in the DFT code (2 atoms): 5 s on 4 vCPUs (AMD EPYC).", "search for the saddle point, with the learned potential OrbMol-v2 (17 atoms): 166 s on 4 vCPUs (AMD EPYC).", "PBE0-D3(BJ) saddle search and vibrations, in the DFT code (17 atoms): 82 s on 8 vCPUs (AMD EPYC)."]}